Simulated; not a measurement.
{"formula": "Ca3Pt2Ga4", "space_group": "C2/m", "property": "orbital make-up of the electronic states", "method": {"name": "r²SCAN, with Löwdin's projections of the states", "program": "our DFT code", "known_error": "In our tests on 61 crystals, our DFT code and VASP agreed within 0.05 eV on a centre and 1 point on a share nine times in ten, but another choice of orbitals often changes a share by 10 to 60% of itself, and typically moves a centre by 0.1 eV, or by 0.3 for an early metal's d and 0.7 for a metal's p."}, "notes": ["Our DFT code projects the states on free atoms' orbitals, made orthogonal by Löwdin's method, and our own script averages over energy, so counts and shares are approximate.", "A shell's centre is the mean energy of the middle 80% of its filled states, over all its element's atoms, and its marks are the means around their 10% and 90% points. Its count includes its share of the bonds, so a formally empty shell has one too.", "Energies are from the Fermi level, and states are counted down to −12 eV, or −17 for Ga 4s and Ga 4p. A shell may have gaps between its marks, so its centre is a mean and needn't be a level. Weight in a distant band can pull a mark far out, and the centre too.", "Densities of states are of both spins, and are converged to about 5%, except beside narrow peaks and in dips. Those at the Fermi level are averaged over about 0.1 eV, so beside a steep edge they take in its tail.", "The rest of the states lies in shells that aren't named, such as most elements' outer s, or in no orbital, as between the atoms. Most metals' empty p shells aren't projected on, so their neighbours' counts and shares take in part of that weight.", "The empty d shell of Ca is projected on for the shares, and not for the counts.", "The d shell of Ca is wide enough to take in part of the neighbours' states, so its weight at the Fermi level can be too high.", "These states are calculated without spin–orbit coupling, which would split Pt 5d."], "structure": {"cell": {"a": 10.83, "b": 4.263, "c": 8.869, "beta": 109.95}, "sites": [["Ca", "2a", 0, 0, 0], ["Ca", "4i", 0.378, 0, 0.3106], ["Pt", "4i", 0.3381, 0, 0.6939], ["Ga", "4i", 0.1266, 0, 0.4297], ["Ga", "4i", 0.2736, 0, 0.9376]], "relaxed_in": "r²SCAN", "starting_structure": "a calculated one from the Alexandria database"}, "values": {"filled_shells": {"Pt 5d": {"electrons_per_atom": 9.1, "centre_eV": -3.39, "lower_mark_eV": -4.7, "upper_mark_eV": -2.1}, "Ga 4s": {"electrons_per_atom": 1.4, "centre_eV": -6.37, "lower_mark_eV": -8.6, "upper_mark_eV": -1.8}, "Ga 4p": {"electrons_per_atom": 2.5, "centre_eV": -2.5, "lower_mark_eV": -6.0, "upper_mark_eV": -0.4}}, "states_at_the_fermi_level_per_eV_per_atom": 0.49, "mean_states_per_eV_per_atom_in_ranges_from_the_fermi_level": {"−1.5 to 0 eV": 0.46, "−0.3 to 0 eV": 0.47, "0 to 0.3 eV": 0.46, "0 to 1.5 eV": 0.42}, "shares_at_the_fermi_level_percent": {"Ga 4p": 51, "Ca 3d": 26, "Pt 5d": 10, "Ga 4s": 4, "the rest": 9}, "states_at_the_fermi_level_per_eV_per_atom_of_its_element": {"Ca 3d": 0.38, "Pt 5d": 0.23, "Ga 4s": 0.046, "Ga 4p": 0.57}}, "ground_state": {"method": "r²SCAN", "program": "our DFT code", "energy_above_hull_meV_per_atom": 38, "magnetic_order": "none"}, "notes_on_the_results": {"notes": ["Within 1.5 eV of the Fermi level the density of states, per eV and atom and averaged over about 0.1 eV, is highest (0.52) at −0.35 eV. Within 1.5 eV of the Fermi level it is lowest (0.32) at +1.05 eV."]}, "run_times": {"this_property": ["Our DFT code, r²SCAN single point with density of states, 2 runs (9 atoms, 405 k-points, 2,312-point k-mesh for the density of states): 44 to 49 s each on 16 vCPUs (AMD EPYC).", "Of these, the runs added for the analysis of the shells (methods run: r²SCAN) used 12 vCPU-minutes.", "Of these, the runs added for the analysis of the Fermi level (methods run: r²SCAN) used 13 vCPU-minutes.", "A calculation may also rest on runs that weren't added for it."]}}